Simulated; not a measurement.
{"formula": "La2Ga3Sn3", "space_group": "Pmmm", "property": "plasma frequency and Fermi velocity", "method": {"name": "r²SCAN", "program": "The DFT code and BoltzTraP2 26.3.1", "known_error": "In our tests on 28 metals, its plasma frequencies missed the measured ones by 13% in the median and were mostly too high, most of all in the magnets Fe and FeSn, at 1.7 and 2.6 times the measured."}, "notes": ["BoltzTraP2 interpolated the bands from 3234 irreducible k-points. The sums over the Fermi surface are at 300 K, without spin–orbit coupling. The plasma frequency is Drude's, unscreened. All electrons are taken to have one mean free path λ, which isn't calculated. Correlations that make electrons heavier are left out.", "The remaining notes are on the crystal's structure and ground state.", "r²SCAN puts grey tin, the reference for Sn, about 0.1 eV per atom too far below white tin, the metal (against the real difference in Mehl et al., arXiv:2010.07168). So a metal's formation energy can be about 0.1 eV too high for each Sn atom, as our fit to measured intermetallics also finds, with a wide scatter. That changes its energy above the hull only where elemental Sn is a competing phase."], "structure": {"cell": {"a": 4.5, "b": 4.57, "c": 9.688}, "sites": [["La", "2q", 0, 0, 0.2462], ["Ga", "1b", 0.5, 0, 0], ["Ga", "2t", 0.5, 0.5, 0.2177], ["Sn", "1d", 0.5, 0, 0.5], ["Sn", "1e", 0, 0.5, 0], ["Sn", "1g", 0, 0.5, 0.5]], "relaxed_in": "r²SCAN", "starting_structure": "a guess, made by putting other elements into another crystal's structure, and relaxing or resizing it with learned potentials"}, "values": {"plasma_frequency_eV": 5.4, "rms_fermi_velocity_1e5_m_per_s": 7.92, "resistivity_times_mean_free_path_1e-16_ohm_m2": 14.5, "lowest_plasma_frequency_eV": 4.41, "highest_plasma_frequency_eV": 5.99, "resistivity_times_mean_free_path_along_best_axis_1e-16_ohm_m2": 12.4, "resistivity_times_mean_free_path_along_worst_axis_1e-16_ohm_m2": 19.3}, "ground_state": {"method": "r²SCAN", "program": "dft", "energy_above_hull_meV_per_atom": 88, "magnetic_order": "none"}, "notes_on_the_results": {"notes": ["The plasma frequency is 5.99 eV along a, 5.68 along b and 4.41 along c, with a root mean square of 5.40. On their own k-mesh, these sums have 0.44 states per eV and atom at the Fermi level.", "The resistivity times λ is 12.4 × 10⁻¹⁶ Ω m² along a, 13.3 along b and 19.3 along c, with a harmonic mean of 14.5."]}, "run_times": {"this_property": ["r²SCAN single point with band energies (8 atoms, 216 k-points, bands at 82 k-points): 17 s on 4 vCPUs (AMD EPYC).", "r²SCAN single point with band energies, 9 runs (8 atoms, 216 k-points): from 11 s (bands at 183 k-points) to 43 s (bands at 1,617 k-points) on 16 vCPUs (AMD EPYC), summing to 3.1 min.", "BoltzTraP2, band interpolation and Boltzmann transport, 4 runs (8 atoms, 5 bands): from 8 s (183 irreducible k-points) to 16 s (1,210 irreducible k-points) on 4 vCPUs (Intel Xeon), summing to 47 s.", "BoltzTraP2, band interpolation and Boltzmann transport (8 atoms, 5 bands, 3,234 irreducible k-points): 37 s on 32 vCPUs (AMD EPYC).", "Together these used 74 vCPU-minutes."]}}